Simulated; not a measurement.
{"formula": "NbRhIrZn", "space_group": "F-43m", "property": "Bader charges", "method": {"name": "r²SCAN, with Bader's analysis of the density", "program": "our DFT code", "known_error": "In our tests on over 100 crystals, our DFT code's and VASP's mean charges of an element differed by 0.01 e in the median, and by about 0.3 e at most, in perchlorates, where our DFT code's match a calculation with all the electrons."}, "notes": ["A Bader charge is not an oxidation state: in a salt it's usually smaller, and in an alloy it also counts how the atoms share the space.", "Our own script averages the atoms' charges, and gives any maximum of the density on a bond between two like atoms of a non-metal or metalloid to those atoms.", "Electrons between the atoms, as in an electride, count as an atom's unless the density has a maximum there.", "The values leave out spin–orbit coupling.", "The remaining notes are on the crystal's structure and ground state.", "The magnetic orders were compared without spin–orbit coupling, which is strong on Rh, and can change which is lowest."], "caution": "The crystal's structure or ground state is in some doubt; see the notes after the results.", "values": {"mean_charges_e": {"Nb": 1.52, "Rh": -0.67, "Ir": -1.25, "Zn": 0.4}, "mean_basin_volumes_Å3": {"Nb": 12.1, "Rh": 16.6, "Ir": 19.8, "Zn": 10.9}}, "structure": {"cell": {"a": 6.195}, "sites": [["Nb", "4a", 0, 0, 0], ["Rh", "4c", 0.25, 0.25, 0.25], ["Ir", "4d", 0.75, 0.75, 0.75], ["Zn", "4b", 0.5, 0.5, 0.5]], "relaxed_in": "r²SCAN", "starting_structure": "a calculated one from the Alexandria database"}, "ground_state": {"method": "r²SCAN", "program": "our DFT code", "energy_above_hull_meV_per_atom": 72, "magnetic_order": "ferromagnetic"}, "repeats": [{"of": "Bader's analysis", "report": ["The program critic2 divided VASP's r²SCAN density of our DFT code's structure among the atoms by Bader's method.", "Bader charges, in e, as each element's mean: Nb +1.50, Rh −0.66, Ir −1.25 and Zn +0.40."]}], "notes_on_the_results": {"notes": ["The remaining notes are on the crystal's structure and ground state.", "DFT often gives a metal weak moments that the real one lacks, so this one's may not be real."]}, "run_times": {"this_property": ["Our DFT code, r²SCAN single point with Bader charges (4 atoms, 16×16×16 k-mesh, spin-polarised): 64 s on 4 vCPUs (Intel Xeon)."]}}